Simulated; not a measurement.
{"formula": "Li2NiNpO6", "space_group": "P1", "property": "effective masses", "method": {"name": "r²SCAN+U without spin–orbit coupling or phonons, as the bare bands' conductivity masses, averaged over each edge's carriers at 300 K", "program": "The DFT code and BoltzTraP2 26.3.1", "known_error": "We have no test on magnets or on bands as narrow as its electrons', whose masses depend strongly on the functional and the U, and whose real carriers often hop as small polarons."}, "notes": ["A carrier's mass is the harmonic mean over directions.", "The distance to the next band is the least at one k-point, among the states within 0.1 eV of the edge.", "A density-of-states mass is that of one band with both spins which would hold as many carriers.", "The moments are held in their order, which a real crystal may have lost at 300 K. Another order, even of nearly the same energy, can halve or double a heavy mass.", "These masses can depend strongly on the U, and with the same U two codes differed by a quarter in one of our tests. Real carriers in such a crystal may hop as small polarons, which are left out.", "In reality an actinide's 5f bands are much changed by spin–orbit coupling and by correlation, which are left out, so the figures for any edge that is made of them are only a rough guide.", "Coordinates of k are in the reciprocal axes of the conventional cell.", "The remaining notes are on the crystal's structure and ground state.", "In our tests on oxides, the gap in r²SCAN with a U missed measured ones by 0.5 eV on average, and was about as often too wide as too narrow.", "r²SCAN+U can choose the wrong magnetic order, or give one to a crystal that really has none."], "caution": "Some of these results are doubtful; see the notes after them.", "values": {"electron_mass_mₑ": 3.9, "electron_masses_by_direction_mₑ": {"at 5° from c": 1.8, "at 4° from a": 7.6, "at 3° from the normal to the ac plane": 14}, "electron_density_of_states_mass_mₑ": 4.5, "effective_density_of_conduction_states_at_300_K_per_cm3": 2.4e+20, "conduction_bottom_at": "zone-boundary point k = (0.5, 0.5, 0)", "distance_to_the_next_conduction_band_of_its_spin_eV": 0.26, "distance_to_the_conduction_bottom_of_the_other_spin_eV": 0.37, "hole_mass_mₑ": 2.2, "hole_masses_by_direction_mₑ": {"at 7° from the normal to the ac plane": 1.3, "at 21° from c": 2.8, "at 23° from a": 4.1}, "hole_density_of_states_mass_mₑ": 1.6, "effective_density_of_valence_states_at_300_K_per_cm3": 5.2e+19, "valence_top_at": "zone-boundary point k = (0.5, 0.5, 0)", "distance_to_the_next_valence_band_of_its_spin_eV": 0.42, "distance_to_the_valence_top_of_the_other_spin_eV": 0.26}, "structure": {"cell": {"a": 5.082, "b": 5.114, "c": 5.394, "alpha": 61.64, "beta": 89.45, "gamma": 61.98}, "sites": [["Li", "1a", 0, 0, 0], ["Li", "1a", 0.4475, 0.0329, 0.4804], ["Ni", "1a", 0.2574, 0.4422, 0.8565], ["Np", "1a", 0.7555, 0.4461, 0.3555], ["O", "1a", 0.0405, 0.2899, 0.1175], ["O", "1a", 0.1384, 0.3029, 0.6333], ["O", "1a", 0.3743, 0.551, 0.1079], ["O", "1a", 0.5013, 0.5715, 0.6193], ["O", "1a", 0.6572, 0.9193, 0.1313], ["O", "1a", 0.8564, 0.973, 0.6059]], "relaxed_in": "r²SCAN+U (U = 2.4 eV on Ni)", "starting_structure": "a calculated one from the Alexandria database"}, "ground_state": {"method": "r²SCAN+U", "program": "dft", "energy_above_hull_meV_per_atom": 114, "magnetic_order": "ferromagnetic"}, "notes_on_the_results": {"notes": ["The gap of these bands, 0.52 eV, is well under HSE06's, 1.70, but HSE06 can overstate the gaps of such compounds, so either may be the nearer.", "The real crystal may be a metal, without these band edges."]}, "run_times": {"this_property": ["r²SCAN+U single point with band energies, 5 runs (10 atoms, 384 k-points, spin-polarised): from 92 s (bands at 293 k-points) to 2.1 min (bands at 320 k-points) on 16 vCPUs (Intel Xeon), summing to 9.0 min.", "BoltzTraP2, band interpolation and Boltzmann transport (10 atoms, 6 bands, 787 irreducible k-points): 21 s on 4 vCPUs (AMD EPYC).", "Together these used 2.4 vCPU-hours."]}}